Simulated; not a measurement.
{"formula": "TiNb2Pt", "space_group": "P4_2/mmc", "property": "orbital make-up of the electronic states", "method": {"name": "r²SCAN, with Löwdin's projections of the states", "program": "our DFT code", "known_error": "In our tests on 61 crystals, our DFT code and VASP agreed within 0.05 eV on a centre and 1 point on a share nine times in ten, but another choice of orbitals often changes a share by 10 to 60% of itself, and typically moves a centre by 0.1 eV, or by 0.3 for an early metal's d and 0.7 for a metal's p."}, "notes": ["Our DFT code projects the states on free atoms' orbitals, made orthogonal by Löwdin's method, and our own script averages over energy, so counts and shares are approximate.", "A shell's centre is the mean energy of the middle 80% of its filled states, over all its element's atoms, and its marks are the means around their 10% and 90% points. Its count includes its share of the bonds, so a formally empty shell has one too.", "Energies are from the Fermi level, and states are counted down to −12 eV, or −17 for Ti 3d and Nb 4d. A shell may have gaps between its marks, so its centre is a mean and needn't be a level. Weight in a distant band can pull a mark far out, and the centre too.", "Densities of states are of both spins, and are converged to about 5%, except beside narrow peaks and in dips. Those at the Fermi level are averaged over about 0.1 eV, so beside a steep edge they take in its tail.", "The rest of the states lies in shells that aren't named, such as most elements' outer s, or in no orbital, as between the atoms. Most metals' empty p shells aren't projected on, so their neighbours' counts and shares take in part of that weight.", "These states are calculated without spin–orbit coupling, which would split Pt 5d."], "values": {"filled_shells": {"Ti 3d": {"electrons_per_atom": 2.8, "centre_eV": -1.5, "lower_mark_eV": -4.5, "upper_mark_eV": -0.3}, "Nb 4d": {"electrons_per_atom": 4.3, "centre_eV": -2.34, "lower_mark_eV": -5.1, "upper_mark_eV": -0.7}, "Pt 5d": {"electrons_per_atom": 8.7, "centre_eV": -4.39, "lower_mark_eV": -5.1, "upper_mark_eV": -2.6}}, "states_at_the_fermi_level_per_eV_per_atom": 0.62, "mean_states_per_eV_per_atom_in_ranges_from_the_fermi_level": {"−1.5 to 0 eV": 0.95, "−0.3 to 0 eV": 0.56, "0 to 0.3 eV": 0.83, "0 to 1.5 eV": 0.97}, "shares_at_the_fermi_level_percent": {"Nb 4d": 51, "Ti 3d": 30, "Pt 5d": 10, "the rest": 9}, "states_at_the_fermi_level_per_eV_per_atom_of_its_element": {"Ti 3d": 0.73, "Nb 4d": 0.63, "Pt 5d": 0.26}}, "structure": {"cell": {"a": 5.131, "c": 5.121}, "sites": [["Ti", "2e", 0, 0, 0.25], ["Nb", "4k", 0.2497, 0.5, 0.5], ["Pt", "2c", 0, 0.5, 0]], "relaxed_in": "r²SCAN", "starting_structure": "a calculated one from the Open Quantum Materials Database"}, "ground_state": {"method": "r²SCAN", "program": "our DFT code", "energy_above_hull_meV_per_atom": 12, "magnetic_order": "none"}, "notes_on_the_results": {"notes": ["Within 1.5 eV of the Fermi level the density of states, per eV and atom and averaged over about 0.1 eV, is highest (1.47) at +0.45 eV. It stays above half of that from +0.12 to +1.23 eV. Within 1.5 eV of the Fermi level it is lowest (0.43) at the upper end of that range.", "The remaining notes are on the crystal's structure and ground state.", "The crystal lies 12 meV per atom above another structure of this formula, one built by analogy with a form of TiV₂Pt, in space group Ama2."]}, "run_times": {"this_property": ["Our DFT code, r²SCAN single point with density of states (8 atoms, 7×7×7 k-mesh, 13×13×13 k-mesh for the density of states): 15 s on 16 vCPUs (AMD EPYC)."]}}